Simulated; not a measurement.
{"material": "amorphous Si₅₉C₄₁ at 2.348 g/cm³", "family": "covalent amorphous films", "design": {"base": "C", "second": "Si", "second_percent": 59, "third": null, "third_percent": 0, "fourth": null, "fourth_percent": 0, "packing": 93}, "nominal_atomic_percent": {"C": 41.0, "Si": 59.0}, "method": "One cell of this glass, which learned potentials quenched from the melt and DFT then relaxed. One cell's values scatter about the glass's. Springs hindered gas molecules from forming while it was hot, and where there is Si they also hinder any O from bonding to C or H. The density is an input. So fast a quench leaves far more dangling bonds than a real film has, and the composition may really crystallise or unmix. VASP then calculated the cells in r²SCAN+rVV10 at one k-point, without spin. A cell counts as relaxed if no force is over 0.15 eV/Å. A learned potential proposes how the ions follow a strain or a field, and directions in which it slides are pinned. That can leave one cell's modulus a fifth too high. The moduli are Voigt's averages, an upper bound. Neighbours are counted within 0.4 Å of the sum of their covalent radii but not across four-membered rings, and their means are over the atoms other than hydrogen. The mean bond length averages each kind of bond's median, and leaves out bonds to hydrogen. The formation energy is from the elements' crystals and molecules, whose runs had their own cutoff and k-meshes, with no correction. The electrons' responses are plain r²SCAN's. The spectrum is of independent electrons on a finer mesh, with the empty bands raised by HSE06's shift. The index is at 633 nm, from ε∞ in a finite field, with that spectrum's dispersion. A defect's absorption can pull a cell's index below √ε∞.", "check_against_measurements": {"summary": "Against measurements on deposited films, at their measured densities, this method's mean error, and its root-mean-square error in a change, were: Young's modulus 15% high and 31% (9 cases, and 4 with no value); index 31% high and 76% (10 cases, and 7 with no value); dielectric constant κ 4% low and 23% (13 cases, and 1 with no value). Over amorphous materials of all sorts, they were 1% high and 2% for 50 bond lengths, and 1% high and 13% for 53 coordination numbers. The index did no better than predicting no change. No formation energy or thermal conductivity was compared.", "properties": {"Young's modulus": {"bar": "missed, with an error in a change of 31%, against a bar of 22% and 143% for predicting no change", "least_change_taken_as_resolved": "37%"}, "dielectric constant κ": {"bar": "missed, with an error in a change of 23%, against a bar of 15% and 40% for predicting no change", "least_change_taken_as_resolved": "27%"}, "mean bond length": {"bar": "missed, with an error in a change of 2.7% among films, against a bar of 2% and 22% for predicting no change", "least_change_taken_as_resolved": "4%"}, "mean coordination number": {"bar": "missed, with an error in a change of 13% (15% among films), against a bar of 10% and 69% for predicting no change", "least_change_taken_as_resolved": "17%"}}, "failed": {"refractive index": "an error in a change of 76%, against a bar of 3.5% and 18% for predicting no change"}}, "atoms_in_the_cell": {"C": 41, "Si": 59}, "density_g_per_cm3": 2.348, "youngs_modulus_gpa": 153.619, "mean_coordination": 3.84, "mean_bond_length_angstrom": 2.008, "formation_energy_ev_per_atom": 0.341, "pressure_gpa": -7.818, "bulk_modulus_gpa": 79.459, "shear_modulus_gpa": 65.216, "failures": [], "structure_from_the_learned_potential": {"cubic_cell_side_angstrom": 11.498, "positions_angstrom": {"C": [[5.376, 1.863, 1.315], [8.534, 7.335, 4.302], [7.527, 9.289, 6.867], [5.532, 10.923, 5.813], [4.06, 2.922, 10.254], [11.121, 11.424, 4.445], [8.849, 6.773, 11.069], [8.137, 10.451, 4.574], [6.368, 4.679, 10.851], [7.838, 1.379, 6.666], [0.293, 7.408, 10.217], [10.477, 2.88, 7.194], [4.602, 5.328, 8.528], [8.325, 1.642, 3.39], [5.984, 11.147, 2.677], [9.705, 7.027, 7.848], [6.688, 1.497, 9.794], [4.898, 9.663, 8.744], [8.06, 4.216, 4.328], [3.905, 3.557, 4.1], [10.631, 9.188, 5.955], [3.123, 6.627, 4.537], [5.963, 5.588, 5.678], [2.087, 9.547, 5.203], [7.938, 8.967, 1.586], [10.355, 4.578, 9.451], [9.467, 0.821, 9.327], [7.788, 9.37, 9.841], [6.744, 7.017, 8.438], [4.872, 2.523, 7.122], [7.876, 0.045, 0.585], [10.223, 9.6, 0.25], [9.317, 5.76, 6.776], [5.772, 8.269, 3.619], [7.538, 3.826, 8.433], [0.811, 4.649, 5.424], [1.905, 3.883, 8.27], [5.399, 7.475, 10.954], [1.539, 7.091, 7.336], [4.55, 7.963, 6.433], [7.386, 6.065, 1.849]], "Si": [[10.884, 5.861, 5.388], [9.295, 4.235, 7.887], [2.71, 7.885, 5.978], [3.708, 3.565, 8.56], [2.9, 9.699, 8.736], [4.435, 0.613, 2.45], [4.244, 0.835, 6.16], [5.303, 3.645, 5.511], [9.341, 0.005, 3.616], [1.78, 5.156, 7.018], [9.208, 5.729, 1.178], [3.946, 6.333, 10.105], [3.301, 1.751, 4.182], [4.288, 8.6, 2.47], [7.06, 1.095, 1.958], [10.64, 1.842, 10.174], [9.2, 10.439, 1.498], [7.935, 5.772, 5.374], [6.63, 2.223, 7.952], [1.862, 7.531, 9.227], [9.641, 3.794, 11.114], [6.433, 5.226, 9.042], [7.452, 2.455, 4.954], [9.466, 3.249, 3.536], [11.273, 3.082, 5.469], [9.602, 1.228, 7.515], [7.398, 11.107, 6.188], [11.027, 11.053, 6.398], [6.247, 10.143, 4.158], [4.797, 9.058, 0.304], [6.108, 8.454, 9.55], [0.293, 9.618, 4.469], [7.416, 7.682, 2.821], [7.059, 4.501, 2.736], [5.348, 6.488, 7.272], [0.015, 8.451, 0.185], [7.982, 0.063, 10.187], [2.577, 7.161, 2.845], [4.98, 7.045, 4.846], [6.891, 6.292, 0.049], [8.709, 8.618, 11.319], [4.511, 4.345, 11.294], [2.669, 10.013, 3.377], [4.961, 3.585, 2.113], [8.192, 8.216, 8.224], [5.054, 1.547, 10.812], [6.638, 10.187, 1.162], [8.757, 8.923, 5.407], [11.207, 7.624, 6.836], [2.139, 10.886, 6.591], [0.966, 1.201, 4.764], [4.26, 10.75, 10.235], [10.258, 6.463, 9.672], [10.117, 6.65, 3.331], [7.491, 3.243, 10.275], [0.457, 8.106, 2.566], [5.53, 9.46, 6.986], [0.222, 3.355, 8.67], [2.668, 4.856, 4.875]]}}, "structure_relaxed_by_dft": {"cubic_cell_side_angstrom": 11.498, "positions_angstrom": {"C": [[5.411, 1.937, 1.34], [8.563, 7.356, 4.309], [7.523, 9.284, 6.863], [5.53, 10.901, 5.797], [4.026, 2.921, 10.27], [11.104, 11.412, 4.429], [8.846, 6.763, 11.103], [8.132, 10.47, 4.562], [6.373, 4.662, 10.85], [7.829, 1.373, 6.671], [0.291, 7.418, 10.224], [10.451, 2.881, 7.201], [4.606, 5.298, 8.498], [8.367, 1.695, 3.373], [6.007, 11.161, 2.67], [9.706, 7.035, 7.871], [6.679, 1.489, 9.789], [4.9, 9.655, 8.743], [8.119, 4.206, 4.388], [3.84, 3.525, 4.094], [10.62, 9.211, 5.99], [3.12, 6.632, 4.521], [5.979, 5.561, 5.573], [2.063, 9.517, 5.211], [7.961, 8.973, 1.583], [10.349, 4.585, 9.458], [9.464, 0.809, 9.326], [7.778, 9.35, 9.827], [6.748, 6.984, 8.406], [4.844, 2.497, 7.115], [7.88, 0.052, 0.579], [10.229, 9.605, 0.246], [9.342, 5.789, 6.791], [5.785, 8.271, 3.6], [7.53, 3.817, 8.417], [0.786, 4.665, 5.428], [1.889, 3.86, 8.267], [5.404, 7.45, 10.953], [1.534, 7.071, 7.344], [4.547, 7.948, 6.426], [7.403, 6.033, 1.894]], "Si": [[10.908, 5.914, 5.361], [9.287, 4.242, 7.889], [2.704, 7.855, 5.979], [3.688, 3.555, 8.568], [2.905, 9.668, 8.76], [4.52, 0.672, 2.458], [4.225, 0.791, 6.159], [5.269, 3.578, 5.49], [9.333, 0.022, 3.593], [1.793, 5.132, 7.015], [9.238, 5.701, 1.2], [3.944, 6.326, 10.097], [3.258, 1.702, 4.177], [4.33, 8.586, 2.435], [7.091, 1.111, 1.938], [10.681, 1.805, 10.167], [9.213, 10.444, 1.483], [7.976, 5.791, 5.404], [6.615, 2.209, 7.952], [1.868, 7.508, 9.224], [9.653, 3.774, 11.078], [6.421, 5.205, 9.034], [7.451, 2.458, 4.958], [9.555, 3.314, 3.553], [11.248, 3.116, 5.503], [9.586, 1.238, 7.51], [7.396, 11.104, 6.189], [10.981, 11.087, 6.385], [6.261, 10.138, 4.149], [4.819, 9.058, 0.28], [6.103, 8.415, 9.533], [0.251, 9.593, 4.5], [7.451, 7.703, 2.827], [6.871, 4.676, 3.002], [5.329, 6.469, 7.252], [0.074, 8.519, 0.153], [7.97, 0.056, 10.175], [2.604, 7.134, 2.805], [4.974, 7.054, 4.829], [6.919, 6.263, 0.059], [8.713, 8.613, 11.306], [4.503, 4.35, 11.279], [2.574, 9.804, 3.342], [4.852, 3.644, 2.17], [8.187, 8.204, 8.22], [5.056, 1.572, 10.804], [6.652, 10.186, 1.148], [8.753, 8.941, 5.405], [11.209, 7.636, 6.864], [2.158, 10.841, 6.648], [0.893, 1.226, 4.731], [4.261, 10.768, 10.231], [10.247, 6.466, 9.693], [10.156, 6.687, 3.319], [7.501, 3.225, 10.263], [0.6, 8.285, 2.499], [5.534, 9.439, 6.978], [0.206, 3.358, 8.692], [2.658, 4.862, 4.89]]}}, "run_times": ["melt and quenches on learned NEPs in LAMMPS, and an anneal on PET-MAD-S 1.6, 6 runs (100 atoms): 4,327 to 4,579 s each on 4 vCPUs (AMD EPYC).", "r²SCAN+rVV10 relaxation in VASP, 5 runs (100 atoms): 470 to 1,091 s each on 16 vCPUs (AMD EPYC, Intel Xeon).", "r²SCAN response to a field in VASP, 3 runs (100 atoms): 1,605 to 2,665 s each on 16 vCPUs (AMD EPYC, Intel Xeon).", "r²SCAN+rVV10 force constants in VASP, 3 runs (100 atoms): 736 to 941 s each on 16 vCPUs (AMD EPYC).", "r²SCAN+rVV10 elastic constants in VASP, 5 runs (100 atoms): 735 to 1,996 s each on 16 vCPUs (AMD EPYC, Intel Xeon).", "HSE06 levels in VASP, 3 runs (100 atoms): 80 to 137 s each on 16 vCPUs (AMD EPYC, Intel Xeon).", "r²SCAN optical spectrum in VASP, 3 runs (100 atoms): 417 to 439 s each on 16 vCPUs (AMD EPYC)."]}